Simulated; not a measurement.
{"series": "dissociative adsorption, as the site changes (reaction: AsH₃(g) → AsH₂* + H*; crystal: GaAs; face: (110); cover of the other sites: none)", "what_changes": "the site", "about": "These values are gathered from the members' own records, and the series may have further members that aren't given here. A pair of members is compared in the methods that have both. The methods disagree on it if two put it in opposite orders, each by more than any stated margin, and it's otherwise too close to tell if one is within that margin. Signs are counted likewise. A percentage is null where the mean size is within the margin. Agreement between methods doesn't show that they're right.", "quantities": [{"quantity": "the barrier from the lowest earlier minimum on the surface to the saddle, in eV", "methods_and_checks": ["Plane-wave PAW DFT on slabs in the DFT code, with no zero-point terms. A learned potential proposed the structures, r²SCAN+rVV10 converged them, and any other method is a single point on those. This sort of step missed our check against measurements. Against 3 measured activation energies of hydrides' and HCl's sticking on Si(001) and Ge(001), with zero-point terms added and the lowest of our mechanisms for each, r²SCAN+rVV10 was off by 0.33 eV on average (98% of their mean size), and too low in each. On the same structures the error was 0.26 eV (77%) in HSE06-D3(BJ), 0.21 eV (62%) in rev-vdW-DF2, 0.19 eV (57%) in RPBE. An apparent activation energy of sticking is only a rough measure of the saddle's energy from the gas. RPBE has no dispersion term, so can put a state that dispersion binds, as it does a large adsorbed molecule, far too high. The methods' agreement is therefore also counted without it."], "members": [{"member": "at two bonded surface atoms (bare Ga and bare As)", "r²SCAN+rVV10": 1.19, "HSE06-D3(BJ)": 1.25, "rev-vdW-DF2": 1.16, "RPBE": 1.17, "ωB97M-V": 1.52}, {"member": "at two top atoms that face each other across a trough (bare Ga and bare As)", "r²SCAN+rVV10": 0.44, "HSE06-D3(BJ)": 0.46, "rev-vdW-DF2": 0.42, "RPBE": 0.47, "ωB97M-V": 0.74}], "agreement": {"margin": 0.03, "all methods but RPBE": {"on_each_member's_sign": {"agree": 2, "disagree": 0}, "on_each_pair's_order": {"agree": 1, "disagree": 0}}, "all methods": {"on_each_member's_sign": {"agree": 2, "disagree": 0}, "on_each_pair's_order": {"agree": 1, "disagree": 0}}, "HSE06-D3(BJ) against r²SCAN+rVV10": {"on_each_member's_sign": {"agree": 2, "disagree": 0}, "on_each_pair's_order": {"agree": 1, "disagree": 0}, "mean_difference": 0.04, "mean_absolute_difference_as_percent_of_the_mean_size": 4.9, "mean_absolute_difference_in_changes_between_members_as_percent_of_their_mean_size": 5.3}, "rev-vdW-DF2 against r²SCAN+rVV10": {"on_each_member's_sign": {"agree": 2, "disagree": 0}, "on_each_pair's_order": {"agree": 1, "disagree": 0}, "mean_difference": -0.025, "mean_absolute_difference_as_percent_of_the_mean_size": 3.1, "mean_absolute_difference_in_changes_between_members_as_percent_of_their_mean_size": 1.3}, "ωB97M-V against r²SCAN+rVV10": {"on_each_member's_sign": {"agree": 2, "disagree": 0}, "on_each_pair's_order": {"agree": 1, "disagree": 0}, "mean_difference": 0.315, "mean_absolute_difference_as_percent_of_the_mean_size": 38.7, "mean_absolute_difference_in_changes_between_members_as_percent_of_their_mean_size": 4.0}, "RPBE against r²SCAN+rVV10": {"on_each_member's_sign": {"agree": 2, "disagree": 0}, "on_each_pair's_order": {"agree": 1, "disagree": 0}, "mean_difference": 0.005, "mean_absolute_difference_as_percent_of_the_mean_size": 3.1, "mean_absolute_difference_in_changes_between_members_as_percent_of_their_mean_size": 6.7}}}, {"quantity": "the largest rise on the whole way from the reactants to the products, any desorption included, in eV", "methods_and_checks": ["Plane-wave PAW DFT on slabs in the DFT code, with no zero-point terms. A learned potential proposed the structures, r²SCAN+rVV10 converged them, and any other method is a single point on those. This sort of step missed our check against measurements. Against 3 measured activation energies of hydrides' and HCl's sticking on Si(001) and Ge(001), with zero-point terms added and the lowest of our mechanisms for each, r²SCAN+rVV10 was off by 0.33 eV on average (98% of their mean size), and too low in each. On the same structures the error was 0.26 eV (77%) in HSE06-D3(BJ), 0.21 eV (62%) in rev-vdW-DF2, 0.19 eV (57%) in RPBE. An apparent activation energy of sticking is only a rough measure of the saddle's energy from the gas. RPBE has no dispersion term, so can put a state that dispersion binds, as it does a large adsorbed molecule, far too high. The methods' agreement is therefore also counted without it."], "members": [{"member": "at two bonded surface atoms (bare Ga and bare As)", "r²SCAN+rVV10": 1.19, "HSE06-D3(BJ)": 1.25, "rev-vdW-DF2": 1.16, "RPBE": 1.17, "ωB97M-V": 1.52}, {"member": "at two top atoms that face each other across a trough (bare Ga and bare As)", "r²SCAN+rVV10": 0.44, "HSE06-D3(BJ)": 0.46, "rev-vdW-DF2": 0.42, "RPBE": 0.47, "ωB97M-V": 0.74}], "agreement": {"margin": 0.03, "all methods but RPBE": {"on_each_member's_sign": {"agree": 2, "disagree": 0}, "on_each_pair's_order": {"agree": 1, "disagree": 0}}, "all methods": {"on_each_member's_sign": {"agree": 2, "disagree": 0}, "on_each_pair's_order": {"agree": 1, "disagree": 0}}, "HSE06-D3(BJ) against r²SCAN+rVV10": {"on_each_member's_sign": {"agree": 2, "disagree": 0}, "on_each_pair's_order": {"agree": 1, "disagree": 0}, "mean_difference": 0.04, "mean_absolute_difference_as_percent_of_the_mean_size": 4.9, "mean_absolute_difference_in_changes_between_members_as_percent_of_their_mean_size": 5.3}, "rev-vdW-DF2 against r²SCAN+rVV10": {"on_each_member's_sign": {"agree": 2, "disagree": 0}, "on_each_pair's_order": {"agree": 1, "disagree": 0}, "mean_difference": -0.025, "mean_absolute_difference_as_percent_of_the_mean_size": 3.1, "mean_absolute_difference_in_changes_between_members_as_percent_of_their_mean_size": 1.3}, "ωB97M-V against r²SCAN+rVV10": {"on_each_member's_sign": {"agree": 2, "disagree": 0}, "on_each_pair's_order": {"agree": 1, "disagree": 0}, "mean_difference": 0.315, "mean_absolute_difference_as_percent_of_the_mean_size": 38.7, "mean_absolute_difference_in_changes_between_members_as_percent_of_their_mean_size": 4.0}, "RPBE against r²SCAN+rVV10": {"on_each_member's_sign": {"agree": 2, "disagree": 0}, "on_each_pair's_order": {"agree": 1, "disagree": 0}, "mean_difference": 0.005, "mean_absolute_difference_as_percent_of_the_mean_size": 3.1, "mean_absolute_difference_in_changes_between_members_as_percent_of_their_mean_size": 6.7}}}, {"quantity": "the saddle's energy from the gas, in eV", "methods_and_checks": ["Plane-wave PAW DFT on slabs in the DFT code, with no zero-point terms. A learned potential proposed the structures, r²SCAN+rVV10 converged them, and any other method is a single point on those. This sort of step missed our check against measurements. Against 3 measured activation energies of hydrides' and HCl's sticking on Si(001) and Ge(001), with zero-point terms added and the lowest of our mechanisms for each, r²SCAN+rVV10 was off by 0.33 eV on average (98% of their mean size), and too low in each. On the same structures the error was 0.26 eV (77%) in HSE06-D3(BJ), 0.21 eV (62%) in rev-vdW-DF2, 0.19 eV (57%) in RPBE. An apparent activation energy of sticking is only a rough measure of the saddle's energy from the gas. RPBE has no dispersion term, so can put a state that dispersion binds, as it does a large adsorbed molecule, far too high. The methods' agreement is therefore also counted without it."], "members": [{"member": "at two bonded surface atoms (bare Ga and bare As)", "r²SCAN+rVV10": 0.53, "HSE06-D3(BJ)": 0.41, "rev-vdW-DF2": 0.66, "RPBE": 1.14, "ωB97M-V": 0.86}, {"member": "at two top atoms that face each other across a trough (bare Ga and bare As)", "r²SCAN+rVV10": -0.22, "HSE06-D3(BJ)": -0.38, "rev-vdW-DF2": -0.08, "RPBE": 0.44, "ωB97M-V": 0.07}], "agreement": {"margin": 0.03, "all methods but RPBE": {"on_each_member's_sign": {"agree": 1, "disagree": 1}, "on_each_pair's_order": {"agree": 1, "disagree": 0}}, "all methods": {"on_each_member's_sign": {"agree": 1, "disagree": 1}, "on_each_pair's_order": {"agree": 1, "disagree": 0}}, "HSE06-D3(BJ) against r²SCAN+rVV10": {"on_each_member's_sign": {"agree": 2, "disagree": 0}, "on_each_pair's_order": {"agree": 1, "disagree": 0}, "mean_difference": -0.14, "mean_absolute_difference_as_percent_of_the_mean_size": 37.3, "mean_absolute_difference_in_changes_between_members_as_percent_of_their_mean_size": 5.3}, "rev-vdW-DF2 against r²SCAN+rVV10": {"on_each_member's_sign": {"agree": 2, "disagree": 0}, "on_each_pair's_order": {"agree": 1, "disagree": 0}, "mean_difference": 0.135, "mean_absolute_difference_as_percent_of_the_mean_size": 36.0, "mean_absolute_difference_in_changes_between_members_as_percent_of_their_mean_size": 1.3}, "ωB97M-V against r²SCAN+rVV10": {"on_each_member's_sign": {"agree": 1, "disagree": 1}, "on_each_pair's_order": {"agree": 1, "disagree": 0}, "mean_difference": 0.31, "mean_absolute_difference_as_percent_of_the_mean_size": 82.7, "mean_absolute_difference_in_changes_between_members_as_percent_of_their_mean_size": 5.3}, "RPBE against r²SCAN+rVV10": {"on_each_member's_sign": {"agree": 1, "disagree": 1}, "on_each_pair's_order": {"agree": 1, "disagree": 0}, "mean_difference": 0.635, "mean_absolute_difference_as_percent_of_the_mean_size": 169.3, "mean_absolute_difference_in_changes_between_members_as_percent_of_their_mean_size": 6.7}}}, {"quantity": "the adsorption energy, in eV", "methods_and_checks": ["Plane-wave PAW DFT on slabs in the DFT code, with no zero-point terms. A learned potential proposed the structures, r²SCAN+rVV10 converged them, and any other method is a single point on those. This sort of step missed our check against measurements. Against 3 measured activation energies of hydrides' and HCl's sticking on Si(001) and Ge(001), with zero-point terms added and the lowest of our mechanisms for each, r²SCAN+rVV10 was off by 0.33 eV on average (98% of their mean size), and too low in each. On the same structures the error was 0.26 eV (77%) in HSE06-D3(BJ), 0.21 eV (62%) in rev-vdW-DF2, 0.19 eV (57%) in RPBE. An apparent activation energy of sticking is only a rough measure of the saddle's energy from the gas. RPBE has no dispersion term, so can put a state that dispersion binds, as it does a large adsorbed molecule, far too high. The methods' agreement is therefore also counted without it."], "members": [{"member": "at two bonded surface atoms (bare Ga and bare As)", "r²SCAN+rVV10": -0.66, "HSE06-D3(BJ)": -0.84, "rev-vdW-DF2": -0.5, "RPBE": -0.04, "ωB97M-V": -0.67}, {"member": "at two top atoms that face each other across a trough (bare Ga and bare As)", "r²SCAN+rVV10": -0.66, "HSE06-D3(BJ)": -0.84, "rev-vdW-DF2": -0.5, "RPBE": -0.03, "ωB97M-V": -0.67}], "agreement": {"margin": 0.03, "all methods but RPBE": {"on_each_member's_sign": {"agree": 2, "disagree": 0}, "on_each_pair's_order": {"agree": 0, "disagree": 0, "too_close_to_tell": 1}}, "all methods": {"on_each_member's_sign": {"agree": 1, "disagree": 0, "too_close_to_tell": 1}, "on_each_pair's_order": {"agree": 0, "disagree": 0, "too_close_to_tell": 1}}, "HSE06-D3(BJ) against r²SCAN+rVV10": {"on_each_member's_sign": {"agree": 2, "disagree": 0}, "on_each_pair's_order": {"agree": 0, "disagree": 0, "too_close_to_tell": 1}, "mean_difference": -0.18, "mean_absolute_difference_as_percent_of_the_mean_size": 27.3, "mean_absolute_difference_in_changes_between_members_as_percent_of_their_mean_size": null}, "rev-vdW-DF2 against r²SCAN+rVV10": {"on_each_member's_sign": {"agree": 2, "disagree": 0}, "on_each_pair's_order": {"agree": 0, "disagree": 0, "too_close_to_tell": 1}, "mean_difference": 0.16, "mean_absolute_difference_as_percent_of_the_mean_size": 24.2, "mean_absolute_difference_in_changes_between_members_as_percent_of_their_mean_size": null}, "ωB97M-V against r²SCAN+rVV10": {"on_each_member's_sign": {"agree": 2, "disagree": 0}, "on_each_pair's_order": {"agree": 0, "disagree": 0, "too_close_to_tell": 1}, "mean_difference": -0.01, "mean_absolute_difference_as_percent_of_the_mean_size": 1.5, "mean_absolute_difference_in_changes_between_members_as_percent_of_their_mean_size": null}, "RPBE against r²SCAN+rVV10": {"on_each_member's_sign": {"agree": 1, "disagree": 0, "too_close_to_tell": 1}, "on_each_pair's_order": {"agree": 0, "disagree": 0, "too_close_to_tell": 1}, "mean_difference": 0.625, "mean_absolute_difference_as_percent_of_the_mean_size": 94.7, "mean_absolute_difference_in_changes_between_members_as_percent_of_their_mean_size": null}}}, {"quantity": "the reaction energy, in eV", "methods_and_checks": ["Plane-wave PAW DFT on slabs in the DFT code, with no zero-point terms. A learned potential proposed the structures, r²SCAN+rVV10 converged them, and any other method is a single point on those. This sort of step missed our check against measurements. Against 3 measured activation energies of hydrides' and HCl's sticking on Si(001) and Ge(001), with zero-point terms added and the lowest of our mechanisms for each, r²SCAN+rVV10 was off by 0.33 eV on average (98% of their mean size), and too low in each. On the same structures the error was 0.26 eV (77%) in HSE06-D3(BJ), 0.21 eV (62%) in rev-vdW-DF2, 0.19 eV (57%) in RPBE. An apparent activation energy of sticking is only a rough measure of the saddle's energy from the gas. RPBE has no dispersion term, so can put a state that dispersion binds, as it does a large adsorbed molecule, far too high. The methods' agreement is therefore also counted without it."], "members": [{"member": "at two bonded surface atoms (bare Ga and bare As)", "r²SCAN+rVV10": -0.73, "HSE06-D3(BJ)": -0.91, "rev-vdW-DF2": -0.57, "RPBE": -0.1, "ωB97M-V": -0.73}, {"member": "at two top atoms that face each other across a trough (bare Ga and bare As)", "r²SCAN+rVV10": -0.45, "HSE06-D3(BJ)": -0.61, "rev-vdW-DF2": -0.32, "RPBE": 0.17, "ωB97M-V": -0.42}], "agreement": {"margin": 0.03, "all methods but RPBE": {"on_each_member's_sign": {"agree": 2, "disagree": 0}, "on_each_pair's_order": {"agree": 1, "disagree": 0}}, "all methods": {"on_each_member's_sign": {"agree": 1, "disagree": 1}, "on_each_pair's_order": {"agree": 1, "disagree": 0}}, "HSE06-D3(BJ) against r²SCAN+rVV10": {"on_each_member's_sign": {"agree": 2, "disagree": 0}, "on_each_pair's_order": {"agree": 1, "disagree": 0}, "mean_difference": -0.17, "mean_absolute_difference_as_percent_of_the_mean_size": 28.8, "mean_absolute_difference_in_changes_between_members_as_percent_of_their_mean_size": 7.1}, "rev-vdW-DF2 against r²SCAN+rVV10": {"on_each_member's_sign": {"agree": 2, "disagree": 0}, "on_each_pair's_order": {"agree": 1, "disagree": 0}, "mean_difference": 0.145, "mean_absolute_difference_as_percent_of_the_mean_size": 24.6, "mean_absolute_difference_in_changes_between_members_as_percent_of_their_mean_size": 10.7}, "ωB97M-V against r²SCAN+rVV10": {"on_each_member's_sign": {"agree": 2, "disagree": 0}, "on_each_pair's_order": {"agree": 1, "disagree": 0}, "mean_difference": 0.015, "mean_absolute_difference_as_percent_of_the_mean_size": 2.5, "mean_absolute_difference_in_changes_between_members_as_percent_of_their_mean_size": 10.7}, "RPBE against r²SCAN+rVV10": {"on_each_member's_sign": {"agree": 1, "disagree": 1}, "on_each_pair's_order": {"agree": 1, "disagree": 0}, "mean_difference": 0.625, "mean_absolute_difference_as_percent_of_the_mean_size": 105.9, "mean_absolute_difference_in_changes_between_members_as_percent_of_their_mean_size": 3.6}}}]}